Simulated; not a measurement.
{"material": "amorphous SiO₂/largely crystalline HfO₂ with an oxide layer of Y, at 3.6×10¹⁴ cations/cm²", "family": "thinner and thicker dipole layers between amorphous silica and largely crystalline hafnia", "design": {"dopant": "Y", "codopant": null, "share": 50, "cations": 4}, "added_cations_1e14_per_cm2": {"Y": 3.63}, "method": "Learned potentials made this structure. NEP89 quenched the two films, and PET-MAD relaxed them, and then, with every mass set to 25 u, melted the middle of the stack at 5000 K, held it at 3200 K for 4.5 ps, cooled it to 1400 K in 9 ps and then to 100 K, and relaxed it. r²SCAN at 500 eV (PAW, Γ point, dipole correction) then relaxed it for up to 12 steps, towards 0.12 eV/Å. Atoms tagged 0 stayed where the potentials put them, and those tagged 2 moved as one body. The undoped stacks' and crystalline oxides' values were calculated beforehand in the DFT code, with the same PAW files. A threshold shift is the vacuum step of a blank, which is the same stack with a layer of HfO₂, less this stack's. The blank's layer has as many cations as this one. What HSE06 adds to the blank is taken from a blank with eight. No cell was tested for whether bonds still join the silica to the hafnia.", "check_against_measurements": "At this dose the method failed its check. With La, Al and Y, mean shifts from the blank were 0.165 V off, where predicting no shift gives 0.166, though the three came out in the measured order. From the stack with no layer, which wasn't the check's zero, they were 0.05 V off. The measured values were interpolated or scaled from other doses, and the other elements and quantities are unchecked at this one. Measured with Y alone, in other stacks: −0.14 V for 0.1 nm of its oxide, and −0.22 V for 0.7 nm (Zheng et al., IEEE Transactions on Electron Devices, 2022).", "limits": "There is no silicon channel, gate metal or fixed charge, and the layer was put at the interface by hand. The potentials have no explicit long-range electrostatics. PET-MAD's energies favour large dipoles more than r²SCAN's do, so it probably exaggerates differences between layers. The slab's free faces can set its gap. The melt's height is fixed by an assumed volume for each oxide, which the added thickness mostly repeats.", "note": "This is one small glass. Its step scatters from glass to glass by 0.6 to 1.2 V, depending on the layer, so only the mean of many is a prediction. A state's shares are as the DFT code divides it among the atoms, and another division would give other shares.", "zero_of_the_shifts": "The blank only adds HfO₂ to HfO₂, which should shift nothing, yet its vacuum step lies 0.21 ± 0.05 V from that of the stack with no layer, for an unknown cause. So the zero of these shifts is unsure by about that much, and those from the blank were mostly more negative than the measured ones. This layer's mean shift is negative from the blank and positive from the stack with no layer, so the calculation doesn't show which way it moves a threshold.", "threshold_shift_of_all_cells_V": {"mean": -0.165, "standard_error": 0.071, "cells": 128, "mean_from_the_stack_with_no_layer": 0.048}, "r2SCAN": {"vacuum_step_hafnia_less_silica_eV": -1.423, "slab_gap_eV": 4.329, "highest_filled_state_shares": {"Si": 0.03, "O": 0.96, "Hf": 0.0, "Y": 0.01}, "lowest_empty_state_shares": {"Si": 0.0, "O": 0.39, "Hf": 0.61, "Y": 0.0}, "threshold_shift_V": -0.179, "largest_force_left_eV_per_angstrom": 0.107, "dopants": {"Y": {"effective_coordination_number": 4.86, "oxygen_bond_angstrom": 2.248, "share_of_its_oxygens_on_Si": 0.67, "share_of_its_oxygens_on_Hf": 0.47}}, "Si_O_Si_bridges": 42, "oxygens_on_one_Si": 12, "O_O_bonds": 0}, "structure_from_the_learned_potentials": {"cell_angstrom": [10.5, 10.5, 28.0], "elements": "Si Si O O Si O O Si O Si Si Si O O O O Si Si O O O O Si O O O O O Si O Si O O O O O Si O Si O Si O O O O O O O O O Si O Si Si Si Si O Si O O O O O Si Si O O O O O O Si O O O O O O Hf O O O O O Hf O O Hf O Hf O O Hf O O O Hf Hf O Hf Hf O O Hf O O O O Hf Hf O Hf Hf Hf O O O O Hf O O O O O O O Hf O Hf Hf O O Hf O O O O Hf Hf Hf O Hf O O Y O O Y O Y O O Y O", "tags": "1001111011100101110100101010010110101001110001111110100011100001001110101122122121122222211111211212222112122221212111122211111121222121212111221111111111", "positions_angstrom": [[4.374, 3.988, 15.196], [10.06, 7.42, 6.322], [2.42, 7.739, 7.46], [3.194, 7.902, 9.758], [1.792, 0.819, 14.073], [0.706, 3.621, 9.439], [6.574, 3.425, 10.453], [6.4, 3.985, 6.868], [5.777, 0.711, 13.242], [4.826, 1.067, 14.478], [7.226, 0.268, 12.683], [7.18, 6.887, 6.015], [9.618, 8.591, 7.373], [5.645, 0.673, 15.773], [2.889, 2.609, 8.384], [0.953, 9.136, 9.914], [2.97, 1.264, 11.61], [7.881, 3.611, 9.498], [6.654, 5.325, 5.925], [0.356, 4.574, 11.972], [2.307, 5.9, 5.664], [6.117, 7.909, 5.285], [5.092, 3.634, 11.083], [0.992, 3.598, 6.858], [4.219, 4.428, 9.972], [8.722, 7.001, 5.456], [0.717, 6.337, 9.974], [6.251, 1.048, 8.432], [8.091, 9.01, 7.738], [3.007, 4.732, 14.837], [3.432, 8.661, 8.31], [1.908, 1.123, 10.411], [10.373, 0.8, 18.956], [0.709, 1.144, 8.305], [8.425, 2.057, 9.373], [4.889, 4.062, 7.437], [0.113, 4.83, 10.358], [2.571, 5.163, 8.139], [4.986, 8.916, 5.91], [1.866, 7.401, 11.978], [1.529, 0.06, 9.259], [3.429, 10.295, 11.96], [0.806, 8.001, 5.417], [0.138, 6.085, 7.082], [6.625, 2.439, 6.287], [7.409, 9.167, 13.008], [7.116, 0.603, 11.103], [8.502, 1.032, 13.411], [1.993, 1.883, 12.848], [8.982, 4.618, 10.15], [6.547, 4.964, 13.452], [2.778, 10.134, 8.303], [1.656, 7.667, 10.376], [1.266, 2.675, 8.193], [3.678, 4.028, 8.504], [6.469, 0.862, 6.807], [5.334, 4.51, 12.425], [6.49, 7.956, 13.704], [9.553, 1.58, 16.778], [7.447, 4.266, 8.067], [7.717, 10.283, 6.751], [4.834, 8.659, 7.516], [3.55, 8.438, 5.223], [7.453, 0.731, 9.537], [1.484, 5.181, 6.913], [7.299, 7.582, 7.501], [4.203, 2.302, 11.362], [8.026, 9.731, 9.19], [0.86, 1.444, 15.223], [5.354, 0.035, 5.882], [10.486, 6.285, 16.869], [2.321, 7.546, 5.845], [7.982, 9.667, 17.026], [7.193, 2.618, 17.357], [3.669, 4.362, 22.726], [6.114, 7.856, 22.774], [7.807, 0.758, 19.141], [6.434, 6.104, 20.962], [7.551, 0.856, 21.241], [5.336, 6.416, 17.561], [3.713, 6.101, 20.765], [0.057, 9.527, 16.844], [2.872, 7.876, 18.976], [8.968, 9.604, 20.765], [7.552, 4.355, 21.248], [8.922, 7.856, 22.722], [3.668, 0.857, 22.717], [2.302, 7.853, 21.243], [6.109, 0.852, 22.766], [1.11, 4.517, 16.696], [6.971, 6.494, 13.145], [0.956, 9.985, 13.738], [9.314, 9.522, 18.651], [5.796, 4.819, 14.951], [8.916, 0.858, 22.718], [4.923, 8.111, 13.537], [1.374, 7.817, 16.997], [10.216, 6.104, 22.35], [10.474, 7.847, 18.782], [2.303, 4.355, 21.248], [4.967, 9.602, 22.345], [6.433, 2.606, 20.959], [1.188, 9.605, 20.963], [6.42, 4.51, 17.588], [3.327, 0.341, 14.562], [6.113, 4.351, 22.777], [0.304, 4.373, 14.851], [8.961, 2.609, 20.765], [4.965, 6.103, 22.353], [2.299, 0.856, 21.246], [3.712, 2.612, 20.767], [9.289, 6.067, 18.543], [7.554, 7.854, 21.247], [3.66, 2.77, 18.599], [1.184, 6.104, 20.956], [2.077, 2.708, 17.202], [4.561, 3.637, 16.788], [7.893, 7.844, 19.012], [8.968, 2.482, 18.523], [8.92, 4.362, 22.723], [3.716, 9.602, 20.761], [1.182, 2.605, 20.956], [2.492, 0.949, 19.091], [5.074, 4.306, 19.07], [2.492, 4.383, 19.167], [10.227, 4.121, 18.163], [1.113, 0.891, 17.364], [5.496, 9.225, 17.888], [10.215, 9.604, 22.352], [3.742, 5.97, 18.698], [0.864, 7.852, 22.773], [0.858, 0.856, 22.775], [4.964, 2.605, 22.352], [4.91, 1.118, 18.569], [0.863, 4.352, 22.773], [7.856, 4.373, 19.118], [3.672, 7.855, 22.716], [3.749, 9.794, 18.654], [10.214, 2.605, 22.35], [6.795, 7.807, 17.183], [2.48, 9.757, 17.123], [6.53, 0.632, 17.508], [6.438, 9.603, 20.954], [8.962, 6.106, 20.765], [2.935, 8.766, 13.368], [4.457, 2.619, 14.362], [6.914, 8.004, 15.262], [9.714, 3.174, 13.382], [7.842, 4.032, 13.414], [1.544, 5.763, 13.621], [2.454, 6.001, 17.165], [1.709, 7.516, 15.005], [9.503, 10.45, 15.155], [7.83, 5.982, 17.141]]}, "structure_after_r2SCAN": {"cell_angstrom": [10.5, 10.5, 28.0], "elements": "Si Si O O Si O O Si O Si Si Si O O O O Si Si O O O O Si O O O O O Si O Si O O O O O Si O Si O Si O O O O O O O O O Si O Si Si Si Si O Si O O O O O Si Si O O O O O O Si O O O O O O Hf O O O O O Hf O O Hf O Hf O O Hf O O O Hf Hf O Hf Hf O O Hf O O O O Hf Hf O Hf Hf Hf O O O O Hf O O O O O O O Hf O Hf Hf O O Hf O O O O Hf Hf Hf O Hf O O Y O O Y O Y O O Y O", "tags": "1001111011100101110100101010010110101001110001111110100011100001001110101122122121122222211111211212222112122221212111122211111121222121212111221111111111", "positions_angstrom": [[4.425, 4.166, 15.174], [10.06, 7.42, 6.322], [2.42, 7.739, 7.46], [3.21, 7.908, 9.757], [1.901, 0.965, 14.024], [0.732, 3.632, 9.451], [6.622, 3.444, 10.442], [6.4, 3.985, 6.868], [5.858, 0.918, 13.178], [4.92, 1.24, 14.433], [7.303, 0.428, 12.66], [7.18, 6.887, 6.015], [9.618, 8.591, 7.373], [5.773, 0.848, 15.707], [2.889, 2.609, 8.384], [0.967, 9.156, 9.922], [3.051, 1.308, 11.556], [7.918, 3.624, 9.48], [6.654, 5.325, 5.925], [0.366, 4.618, 11.981], [2.307, 5.9, 5.664], [6.117, 7.909, 5.285], [5.14, 3.69, 11.042], [0.992, 3.598, 6.858], [4.24, 4.471, 9.948], [8.722, 7.001, 5.456], [0.745, 6.36, 9.998], [6.251, 1.048, 8.432], [8.091, 9.01, 7.738], [2.996, 4.841, 14.876], [3.432, 8.661, 8.31], [1.948, 1.139, 10.397], [10.518, 1.008, 18.883], [0.709, 1.144, 8.305], [8.463, 2.078, 9.296], [4.889, 4.062, 7.437], [0.137, 4.849, 10.362], [2.571, 5.163, 8.139], [4.986, 8.916, 5.91], [1.916, 7.478, 11.988], [1.541, 0.074, 9.261], [3.518, 10.345, 11.915], [0.806, 8.001, 5.417], [0.138, 6.085, 7.082], [6.625, 2.439, 6.287], [7.48, 9.337, 12.995], [7.206, 0.694, 11.076], [8.571, 1.199, 13.394], [2.119, 1.985, 12.782], [9.012, 4.636, 10.128], [6.545, 5.15, 13.364], [2.778, 10.134, 8.303], [1.677, 7.696, 10.384], [1.266, 2.675, 8.193], [3.678, 4.028, 8.504], [6.469, 0.862, 6.807], [5.364, 4.632, 12.339], [6.597, 8.122, 13.709], [9.671, 1.765, 16.703], [7.447, 4.266, 8.067], [7.717, 10.283, 6.751], [4.834, 8.659, 7.516], [3.55, 8.438, 5.223], [7.49, 0.759, 9.503], [1.484, 5.181, 6.913], [7.299, 7.582, 7.501], [4.283, 2.341, 11.299], [8.032, 9.74, 9.185], [0.989, 1.621, 15.17], [5.354, 0.035, 5.882], [10.638, 6.465, 16.843], [2.321, 7.546, 5.845], [8.121, 9.862, 16.954], [7.33, 2.823, 17.288], [3.828, 4.564, 22.663], [6.274, 8.058, 22.711], [7.949, 0.954, 19.073], [6.593, 6.306, 20.899], [7.71, 1.059, 21.179], [5.487, 6.616, 17.513], [3.873, 6.303, 20.703], [0.195, 9.716, 16.801], [3.018, 8.076, 18.921], [9.127, 9.806, 20.702], [7.711, 4.558, 21.185], [9.081, 8.059, 22.66], [3.827, 1.059, 22.654], [2.462, 8.056, 21.18], [6.269, 1.054, 22.704], [1.269, 4.709, 16.649], [6.953, 6.678, 13.019], [1.052, 10.13, 13.724], [9.453, 9.722, 18.591], [5.776, 5.063, 14.843], [9.075, 1.061, 22.655], [5.025, 8.341, 13.71], [1.516, 7.999, 16.97], [10.375, 6.306, 22.288], [10.619, 8.046, 18.732], [2.462, 4.558, 21.185], [5.127, 9.804, 22.282], [6.592, 2.809, 20.896], [1.347, 9.807, 20.901], [6.559, 4.705, 17.57], [3.433, 0.494, 14.515], [6.272, 4.554, 22.714], [0.326, 4.554, 14.86], [9.121, 2.812, 20.702], [5.124, 6.305, 22.29], [2.459, 1.058, 21.183], [3.872, 2.814, 20.704], [9.436, 6.246, 18.49], [7.714, 8.056, 21.184], [3.794, 2.958, 18.546], [1.343, 6.306, 20.894], [2.207, 2.891, 17.154], [4.677, 3.849, 16.759], [8.038, 8.05, 18.948], [9.117, 2.674, 18.45], [9.079, 4.564, 22.66], [3.875, 9.804, 20.698], [1.342, 2.807, 20.893], [2.635, 1.137, 19.028], [5.218, 4.503, 19.035], [2.634, 4.583, 19.098], [10.374, 4.304, 18.121], [1.26, 1.073, 17.291], [5.641, 9.424, 17.814], [10.374, 9.806, 22.29], [3.893, 6.17, 18.638], [1.024, 8.054, 22.71], [1.018, 1.058, 22.712], [5.124, 2.807, 22.289], [5.049, 1.316, 18.488], [1.022, 4.554, 22.711], [8.003, 4.565, 19.07], [3.831, 8.057, 22.653], [3.899, 9.992, 18.588], [10.373, 2.807, 22.287], [6.943, 7.995, 17.133], [2.63, 9.942, 17.056], [6.67, 0.837, 17.437], [6.598, 9.805, 20.891], [9.121, 6.309, 20.702], [3.017, 8.871, 13.379], [4.531, 2.793, 14.349], [7.197, 8.096, 15.209], [9.697, 3.329, 13.463], [7.848, 4.227, 13.385], [1.551, 5.886, 13.592], [2.609, 6.208, 17.117], [1.79, 7.648, 14.966], [9.617, 10.587, 15.113], [7.974, 6.162, 17.104]]}, "run_times": ["melt and quench of 2 cells with the learned potential PET-MAD, 64 runs (154 atoms): 2,004 to 4,438 s each on 4 vCPUs (AMD EPYC, Intel Xeon).", "r²SCAN relaxation, 128 runs (154 atoms): 98 to 738 s each on 16 vCPUs (AMD EPYC, Intel Xeon).", "HSE06 single point, 4 runs (154 atoms): 364 to 607 s each on 16 vCPUs (AMD EPYC)."]}